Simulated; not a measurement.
{"formula": "Sr4Mg3Rh2", "space_group": "C2/m", "property": "relaxed structure and formation energy", "method": {"name": "r²SCAN", "program": "dft", "known_error": "On alloys and other crystals with few anions or none in our tests, it missed measured formation enthalpies by 0.05 eV per atom and volumes by 1.5% on average. Its competing phases and elements may have used any of our builds. Put on one zero, their energies agreed within 0.13 meV per atom in nine of ten, but about one magnetic run in fifty ended in another state."}, "notes": ["A learned potential took the relaxation's first steps, and DFT finished it. No distortion of lower symmetry was looked for, except any that an order of spins or orbitals brings, so the crystal may be unstable against one.", "The hull is built from a list of measured and predicted phases of these elements, in the same method. Most of those were relaxed by a learned potential and then loosely by DFT, which in a few left the potential's cell as it was.", "In our tests the cohesive energies of 22 transition metals missed by 0.4 eV per atom on average, and a compound carries its elements' errors in proportion.", "The states at the Fermi level are averaged over about 0.1 eV.", "A label such as Sr1 counts that element's sites, in the structure's order.", "The formation energy is relative to fcc Sr (ferromagnetic in r²SCAN, unlike the real metal; the moments lower that metal by about 8 meV per Sr atom), hcp Mg and fcc Rh.", "Our list of phases has no other structure of this formula, so none was compared."], "values": {"formation_energy_eV_per_atom": -0.228, "energy_above_hull_meV_per_atom": 47, "cohesive_energy_eV_per_atom": 2.8, "band_gap_eV": 0.0, "states_at_fermi_level_per_eV_per_atom": 0.65, "unenhanced_sommerfeld_coefficient_mJ_per_K2_per_mol_of_atoms": 1.53, "density_g_per_cm3": 3.8, "volume_Å3_per_atom": 30.53, "magnetic_order": "none", "dimensions_of_bonding": 3, "is_polar": false, "nearest_neighbours_Å": {"Mg–Rh": 2.68, "Sr–Rh": 3.06}, "neighbours": {"Sr1": "3 Rh (2 at 3.20 and 1 at 3.66 Å), 4 Mg (1 at 3.38, 2 at 3.63 and 1 at 3.65 Å) and 5 Sr (2 at 3.88, 2 at 3.99 and 1 at 4.08 Å)", "Sr2": "2 Rh at 3.06 and 3.35 Å, 6 Mg (2 at 3.42, 2 at 3.48 and 2 at 3.71 Å) and 4 Sr (2 at 3.99, 1 at 4.05 and 1 at 4.08 Å)", "Mg1": "4 Rh at 2.75 Å, 2 Mg at 3.00 Å and 6 Sr (4 at 3.42 and 2 at 3.65 Å) [distorted icosahedron]", "Mg2": "2 Rh at 2.68 Å (105° apart), 1 Mg at 3.00 Å and 7 Sr at 3.38 to 3.71 Å", "Rh": "4 Mg (2 at 2.68 and 2 at 2.75 Å), 5 Sr at 3.06 to 3.66 Å and 1 Rh at 3.51 Å"}, "lowest_mixture_of_other_formulas": [{"formula": "SrMg2Rh", "space_group": "Cmcm", "share_of_atoms": 0.444, "formation_energy_eV_per_atom": -0.328, "structure_is_from": "OQMD"}, {"formula": "Sr6Rh", "space_group": "Pnma", "share_of_atoms": 0.389, "formation_energy_eV_per_atom": -0.149, "structure_is_from": "Alexandria"}, {"formula": "Mg2Rh", "space_group": "I4/mmm", "share_of_atoms": 0.167, "formation_energy_eV_per_atom": -0.429, "structure_is_from": "the Materials Project"}], "energy_above_that_mixture_meV_per_atom": 47}, "structure": {"cell": {"a": 17.291, "b": 4.243, "c": 8.004, "beta": 110.64}, "sites": [["Sr", "4i", 0.2259, 0, 0.1783], ["Sr", "4i", 0.4243, 0, 0.6436], ["Mg", "2a", 0, 0, 0], ["Mg", "4i", 0.0946, 0, 0.7498], ["Rh", "4i", 0.4089, 0, 0.0489]], "relaxed_in": "r²SCAN", "before_relaxation": {"source": "a calculated one from the Alexandria database", "space_group": "C2/m", "cell": {"a": 17.156, "b": 4.306, "c": 7.953, "beta": 110.32}, "sites": [["Sr", "4i", 0.2267, 0, 0.1776], ["Sr", "4i", 0.4241, 0, 0.645], ["Mg", "2a", 0, 0, 0], ["Mg", "4i", 0.0942, 0, 0.7433], ["Rh", "4i", 0.4067, 0, 0.0507]]}}, "notes_on_the_results": {"notes": ["No moments survive from a start with parallel spins. The first, coarse run had moments, which died in the relaxation."]}, "run_times": {"relaxation_and_ground_state": ["The learned potential PET-MAD, first guess at the structure, which DFT may not use (9 atoms): 17 s on 4 vCPUs (AMD EPYC).", "r²SCAN single point, 2 runs (9 atoms): 7 s (135 k-points, light settings) and 14 s (36 k-points, spin-polarised) on 4 vCPUs (AMD EPYC).", "r²SCAN single point, 2 runs (9 atoms): 10 s (135 k-points, spin-polarised, light settings) and 12 s (405 k-points) on 16 vCPUs (AMD EPYC).", "r²SCAN relaxation, 2 runs (9 atoms, 160 k-points, spin-polarised, 4 steps): 22 to 30 s each on 16 vCPUs (AMD EPYC).", "r²SCAN single point with band energies (9 atoms, 160 k-points, bands at 214 k-points): 16 s on 16 vCPUs (AMD EPYC).", "Together these used 27 vCPU-minutes."]}}